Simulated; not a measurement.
{"formula": "Sc6Zn2CN", "space_group": "Fm-3m", "property": "Bader charges", "method": {"name": "r²SCAN, with Bader's analysis of the density", "program": "our DFT code", "known_error": "In our tests on over 100 crystals, our DFT code's and VASP's mean charges of an element differed by 0.01 e in the median, and by about 0.3 e at most, in perchlorates, where our DFT code's match a calculation with all the electrons."}, "notes": ["A Bader charge is not an oxidation state: in a salt it's usually smaller, and in an alloy it also counts how the atoms share the space.", "Our own script averages the atoms' charges, and gives any maximum of the density on a bond between two like atoms of a non-metal or metalloid to those atoms.", "Electrons between the atoms, as in an electride, count as an atom's unless the density has a maximum there."], "caution": "The crystal's structure or ground state is in some doubt; see the notes after the results.", "structure": {"cell": {"a": 8.882}, "sites": [["Sc", "24e", 0.2506, 0, 0], ["Zn", "8c", 0.25, 0.25, 0.25], ["C", "4a", 0, 0, 0], ["N", "4b", 0.5, 0.5, 0.5]], "relaxed_in": "r²SCAN", "starting_structure": "a calculated one from the Alexandria database"}, "values": {"mean_charges_e": {"Sc": 1.51, "Zn": -2.3, "C": -2.39, "N": -2.06}, "mean_basin_volumes_Å3": {"Sc": 12.2, "Zn": 34.9, "C": 17.4, "N": 14.8}}, "ground_state": {"method": "r²SCAN", "program": "our DFT code", "energy_above_hull_meV_per_atom": 13, "magnetic_order": "ferromagnetic", "kind_of_order_is_decided_in_this_method": false}, "notes_on_the_results": {"notes": ["The remaining notes are on the crystal's structure and ground state.", "The magnetic order is undecided, since the lowest states are too close to rank with confidence. DFT often gives a metal weak moments that the real one lacks, so this one's may not be real."]}, "run_times": {"this_property": ["Our DFT code, r²SCAN single point with Bader charges (10 atoms, 8×8×8 k-mesh, spin-polarised): 32 s on 4 vCPUs (AMD EPYC)."]}}